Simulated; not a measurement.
{"formula": "Ba2Ni3Fe8Sb2O22", "space_group": "C2/m", "property": "Mössbauer parameters", "of": {"nucleus": "121Sb"}, "method": {"name": "r²SCAN", "program": "dft", "known_error": "In our tests its isomer shifts missed 16 measured ones by 0.5 mm/s on average, and its quadrupole couplings missed 83 measured ones of various elements, three of them Sb's, by 10% in the median."}, "notes": ["The parameters are for atoms at rest. Velocities are for the γ ray of 37.13 keV. They are calculated without the U, on the structure and in the magnetic order that r²SCAN+U gave. The coupling is eQVzz, for the ground level's tabulated quadrupole moment Q of −543 mb (Stone, IAEA, INDC(NDS)-0833, 2021).", "The hyperfine field rests on the calculated magnetic order, leaves out its orbital and dipolar parts, and isn't given as a value. At Sb in Pd₂MnSb it was 15% too large (Phys. Rev. C 13, OSTI 7362589).", "The isomer shift is against InSb, from the density at the nucleus by a straight line that is fitted to the measured shifts of 16 sites. In our tests that line put InSb itself at +0.47 mm/s, and not at zero. How well it ranks similar crystals hasn't been tested.", "Spin–orbit coupling is left out, which can move the gradients at and beside Sb. In our tests it moved some heavy elements' by next to nothing, and Bi's in Bi₂Se₃ by over half.", "The gradients are those of the magnetic state, whose order, uneven filling of the orbitals or slight distortion can give a site a gradient or an asymmetry that the structure's symmetry forbids.", "The remaining notes are on the crystal's structure and ground state.", "In our tests on oxides, the gap in r²SCAN with a U missed measured ones by 0.5 eV on average, and was about as often too wide as too narrow.", "r²SCAN+U can choose the wrong magnetic order, or give one to a crystal that really has none.", "With a U, an order of the d orbitals can distort a crystal far more than it really does."], "caution": "Some of these results are doubtful; see the notes after them.", "values": {"sites": {"Sb": {"isomer_shift_mm_per_s": 7.44, "quadrupole_coupling_mm_per_s": -1.2, "Vzz_1e21_V_per_m2": 2.73, "asymmetry": 0.52, "Vzz_axis": "along c", "contact_hyperfine_field_T": null}}}, "structure": {"cell": {"a": 10.327, "b": 5.901, "c": 14.25, "beta": 90.11}, "sites": [["Ba", "4i", 0.3307, 0, 0.4256], ["Ni", "2a", 0, 0, 0], ["Ni", "4i", 0.0022, 0, 0.6226], ["Fe", "4i", 0.1669, 0, 0.1717], ["Fe", "4i", 0.333, 0, 0.9549], ["Fe", "8j", 0.084, 0.2508, 0.8285], ["Sb", "4i", 0.3336, 0, 0.6762], ["O", "4i", 0.0003, 0, 0.2394], ["O", "4i", 0.1587, 0, 0.9139], ["O", "4i", 0.1816, 0, 0.5938], ["O", "4i", 0.3329, 0, 0.0906], ["O", "4i", 0.4987, 0, 0.2462], ["O", "8j", 0.0789, 0.239, 0.0868], ["O", "8j", 0.0959, 0.2673, 0.4072], ["O", "8j", 0.2498, 0.2498, 0.7558]], "relaxed_in": "r²SCAN+U (U = 2.4 eV on Ni and 2.5 eV on Fe)", "starting_structure": "a calculated one from the Materials Project"}, "ground_state": {"method": "r²SCAN+U", "program": "dft", "energy_above_hull_meV_per_atom": 42, "magnetic_order": "ferrimagnetic", "kind_of_order_is_decided_in_this_method": false}, "notes_on_the_results": {"notes": ["At Sb the calculation gives a contact hyperfine field of +17.0 T, counted as positive along the crystal's net spin moment.", "By Löwdin's projections, Sb's valence shell holds 1.00 s and 1.78 p electrons, of which the p orbital along the axis of Vzz holds 0.59 electrons, and the two across it 0.60 each on average. These counts move charge from anions to cations, so they compare only between sites with like neighbours, and to about 0.03 electron. In our tests an imbalance of under 0.2 electron followed the gradient poorly. In a few test crystals an s electron was worth about −19 mm/s of shift, and a p electron +1.", "By the DFT code in r²SCAN the crystal is a metal, with moments of up to 3.85 μB, so these values are of another state than the DFT code's in r²SCAN+U.", "The remaining notes are on the crystal's structure and ground state.", "The crystal's relaxation began in space group P-3m1 with 37 atoms in the primitive cell, and didn't keep that symmetry.", "The magnetic order is undecided, since the lowest states are too close to rank with confidence.", "The gap depends on the order: in r²SCAN+U and on the same k-points, another state, with opposed spins and no net moment, has a gap that is 0.06 eV wider.", "The electrons with a U may settle in several states, and this is the lowest that a search found in this cell."]}, "run_times": {"this_property": ["r²SCAN single point, 3 runs (37 atoms, spin-polarised): from 53 s (24 k-points) to 3.5 min (243 k-points) on 16 vCPUs, summing to 7.8 min.", "r²SCAN single point with electric field gradients, 2 runs (37 atoms, spin-polarised): 71 s (120 k-points) and 2.5 min (243 k-points) on 16 vCPUs (AMD EPYC).", "Together these used 3.0 vCPU-hours."]}}